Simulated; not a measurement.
{"formula": "CsTaNiS3", "space_group": "P2_1/m", "property": "electric field gradients and quadrupole couplings", "method": {"name": "r²SCAN", "program": "our DFT code", "known_error": "In our tests on 74 crystals, 83 quadrupole couplings of various elements lay typically 10% from the measured ones, and within 25% four times in five, though small ones can be far off."}, "notes": ["The gradients are for atoms at rest. Vzz is the tensor's principal value of largest size. A coupling is the size of eQVzz/h, for the isotope's tabulated quadrupole moment Q (Stone, IAEA, INDC(NDS)-0833, 2021). A site's number counts its element's sites in the structure's order.", "Spin–orbit coupling is left out, which can move the gradients at and beside Ta. In our tests it moved some heavy elements' by next to nothing, and Bi's in Bi₂Se₃ by over half.", "The gradient at Ni is less sure than the known error says. In our repeats of gradients over 0.3 × 10²¹ V/m² that passed our other checks, our DFT code's and VASP's sizes differed by over a quarter at 17 of 48 sites of Ni and 12 of 44 of Ir, against 4% of all others."], "caution": "Some of these results are doubtful; see the notes after them.", "values": {"sites": {"Cs": {"Vzz_1e21_V_per_m2": -12.2, "asymmetry": 0.32, "isotope": "133Cs", "quadrupole_coupling_size_MHz": 1.01, "highest_NQR_line_MHz": 0.215}, "Ni": {"Vzz_1e21_V_per_m2": 2.32, "asymmetry": 0.51, "isotope": "61Ni", "quadrupole_coupling_size_MHz": 9.08, "highest_NQR_line_MHz": 4.74}, "Ta": {"Vzz_1e21_V_per_m2": -14.4, "asymmetry": 0.46, "isotope": "181Ta", "quadrupole_coupling_size_MHz": 1106, "highest_NQR_line_MHz": 232}, "S1": {"Vzz_1e21_V_per_m2": -3.59, "asymmetry": 0.14, "Vzz_axis": "at 70° to its shortest bond (to Ta)", "isotope": "33S", "quadrupole_coupling_size_MHz": 6.03, "highest_NQR_line_MHz": 3.03}, "S2": {"Vzz_1e21_V_per_m2": -6.52, "asymmetry": 0.27, "Vzz_axis": "at 62° to its shortest bond (to Ni)", "isotope": "33S", "quadrupole_coupling_size_MHz": 10.9, "highest_NQR_line_MHz": 5.54}, "S3": {"Vzz_1e21_V_per_m2": -3.32, "asymmetry": 0.97, "Vzz_axis": "at 73° to its shortest bond (to Ni)", "isotope": "33S", "quadrupole_coupling_size_MHz": 5.57, "highest_NQR_line_MHz": 3.19}}}, "structure": {"cell": {"a": 8.907, "b": 3.589, "c": 9.533, "beta": 116.98}, "sites": [["Cs", "2e", 0.0176, 0.25, 0.2652], ["Ni", "2e", 0.522, 0.25, 0.6126], ["Ta", "2e", 0.4709, 0.25, 0.1729], ["S", "2e", 0.3485, 0.25, 0.8672], ["S", "2e", 0.6511, 0.25, 0.447], ["S", "2e", 0.732, 0.25, 0.8565]], "relaxed_in": "r²SCAN", "starting_structure": "a guess, made by putting other elements into another crystal's structure, and relaxing or resizing it with learned potentials"}, "ground_state": {"method": "r²SCAN", "program": "our DFT code", "energy_above_hull_meV_per_atom": 15, "magnetic_order": "none"}, "notes_on_the_results": {"notes": ["By Löwdin's projections, S1's p orbital along the axis of Vzz holds 1.60 electrons, and the two across it 1.53 each on average; S2's p orbital along the axis of Vzz holds 1.58 electrons, and the two across it 1.52 each on average; S3's p orbital along the axis of Vzz holds 1.56 electrons, and the two across it 1.52 each on average. These counts move charge from anions to cations, so they compare only between sites with like neighbours, and to about 0.03 electron. In our tests an imbalance of under 0.2 electron followed the gradient poorly.", "At Cs, Ni and Ta, a coarser mesh of k-points may change the gradient by up to a quarter, or by 0.04 × 10²¹ V/m² where it is small.", "Where the asymmetry is near 1, Vzz's sign and axis say little.", "The remaining notes are on the crystal's structure and ground state.", "The ground state's bands, in r²SCAN, touch or overlap only slightly, and that functional can close a real gap."]}, "run_times": {"this_property": ["Our DFT code, r²SCAN single point with electric field gradients, 2 runs (12 atoms): 16 s (330 k-points) and 27 s (704 k-points) on 16 vCPUs (Intel Xeon).", "Our DFT code, r²SCAN single point (12 atoms, 330 k-points): 22 s on 16 vCPUs (Intel Xeon).", "Together these used 17 vCPU-minutes."]}}